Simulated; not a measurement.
{"material": "Pnma SrNbO₃(100) on Im-3m Nb(110)", "family": "joints between two conductors", "design": {"substrate": "Nb", "film": "SrNbO3", "fit": 1}, "method": "One abrupt interface between two stoichiometric slabs in vacuum, at 0 K, with the film strained to the substrate. Indices are on the axes of each space group's standard setting. Each crystal was relaxed beforehand in r²SCAN+rVV10 in VASP. The learned potential PET-MAD ranked its faces and endings, and with D3 chose the arrangement, and but for magnetic metals and some other magnets set the film's thinning and inner displacements and each slab's far face, which DFT holds as they are. r²SCAN+rVV10 in our DFT code (PAW, 480 eV, dipole correction) relaxed up to 6 Å on each side of the interface, and the same atoms of each slab alone, for up to three pairs of endings. The values are those of the pair with the highest work of separation less the cost of its two cuts, which is the potential's less what the bare slabs gain in DFT.", "check_against_measurements": {"summary": "The works were compared with published values for 30 pairs. The 6 pairs of solid elements, whose values rest on estimated surface energies, were 0.27 J/m² off (root mean square), but the 24 of a metal on a carbide, nitride or boride, mostly measured as liquid drops and then raised by 28% (the median by which the solid metals' calculated surface energies exceed their liquids' measured surface tensions), were 1.3 J/m² too high on average, and their differences hardly beat predicting none (1.15 against 1.26 J/m²). The work functions of 41 faces, nearly all of elements, were 0.31 eV off, and 0.11 eV too low on average. Works between other compounds, and the distance, are unchecked. About a fifth of the library was added after this comparison: most of its magnets, ordered alloys and semimetals, every crystal of over 24 atoms, and those with Pr, Nd or a noble gas.", "properties": {"work of separation": {"bar": "missed, with an error in a change of 1.18 J/m², against a bar of 0.45 and 1.44 for predicting no change", "least_change_taken_as_resolved": "1.45 J/m²"}, "contact potential": {"bar": "missed, with an error in a change of 0.41 eV, against a bar of 0.30 and 0.82 for predicting no change", "least_change_taken_as_resolved": "0.45 eV"}}}, "warnings": ["SrNbO₃ is taken to have no magnetic order, and so has no spin here, whether or not r²SCAN would give it a moment.", "Nothing tests how far the two crystals would react in time, or whether this interface could be grown. Other faces, endings or oxygen contents can give very different values."], "substrate": {"formula": "Nb", "space_group": "Im-3m", "lattice_lengths_A": [3.294, 3.294, 3.294], "face": "(110)", "cells_in_the_ending": 1, "outer_planes_before_relaxing": "Nb, Nb at 2.3 Å", "bare_work_function_eV": 4.7}, "film": {"formula": "SrNbO3", "space_group": "Pnma", "lattice_lengths_A": [5.676, 8.051, 5.684], "face": "(100)", "cells_in_the_ending": 1, "outer_planes_before_relaxing": "O₂, Sr₂Nb₂O₂ at 1.3 Å, O₄ at 2.7 Å (the cut goes through a plane of O₄, and leaves it partly filled, with O₂)", "on_the_relaxed_bare_face": "each element's outermost atom lies at a depth of 0.0 Å for O, 0.9 Å for Sr and 1.0 Å for Nb", "note": "The lattice lengths are the unstrained crystal's, and the bare levels the strained film's.", "bare_work_function_eV": 2.81}, "fit": "1 cell of SrNbO₃(100) on 6 of Nb(110), with [001] along [1-1-1], in 46.0 Å² and 80 atoms; the film is strained by +0.4% and +0.2% in the plane and −0.2% along its normal", "values": {"work_of_separation_J_per_m2": 2.53, "shortest_distance_across_A": 2.07, "contact_potential_eV": -1.89}, "standard_errors": {}, "definitions": {"work_of_separation_J_per_m2": "The energy to part the interface into two relaxed slabs, with the film still strained.", "shortest_distance_across_A": "The shortest distance between an atom of the substrate and one of the film.", "contact_potential_eV": "The film's work function less the substrate's, on the bare faces that join."}, "search": ["the learned potential PET-MAD, with D3's dispersion, relaxed 30 placings of 3 pairs of endings, and has a work of separation of 2.59 J/m² for this one", "SrNbO₃ ends, before relaxing and in one cell of its face, in O₂, Sr₂Nb₂O₂ at 1.3 Å, O₄ at 2.7 Å (the cut goes through a plane of O₄, and leaves it partly filled, with O₂)"], "other_endings": ["in the same DFT with SrNbO₃ ending in SrNb₂O₂, O₄ at 1.4 Å, Sr₂Nb₂O₂ at 2.9 Å (the cut goes through a plane of Sr₂Nb₂O₂, and leaves it partly filled, with SrNb₂O₂), which ranks 0.35 J/m² behind: contact potential −2.36 eV and work of separation 2.10 J/m², with a bare work function of 2.34 eV for SrNbO₃ and O–Nb nearest across (its joined cell's furthest atom, of Nb, moved 0.32 Å; less sure, for a rearranged bare slab)"], "bonding": "shortest distance across 2.07 Å (O–Nb, the film's atom first); contacts within 1.17 times their covalent radii and 0.7 Å of both atoms' shortest: O–Nb 13.0 per nm² at 2.07–2.49 Å, Nb–Nb 4.3 per nm² at 2.69–2.89 Å, Sr–Nb 2.2 per nm² at 3.49 Å", "structure": {"cell_A": [[-5.706, 0.0, 0.0], [0.0, -8.069, 0.0], [0.0, 0.0, 38.4]], "symbols": "Nb Nb Nb Nb Nb Nb Nb Nb Nb Nb Nb Nb Nb Nb Nb Nb Nb Nb Nb Nb Nb Nb Nb Nb Nb Nb Nb Nb Nb Nb O O Sr O Nb Nb O Sr O O O O Sr O Nb Nb O Sr O O O O Sr O Nb Nb O Sr O O O O Sr O Nb Nb O Sr O O O O Sr O Nb Nb O Sr O O", "substrate_atoms": 30, "positions_from_the_learned_potential_A": [[-3.81, -5.38, 7.1], [-2.86, -4.04, 9.33], [-3.8, -5.38, 11.67], [-2.82, -4.0, 13.97], [-3.94, -5.28, 16.14], [-4.76, -2.69, 7.1], [-3.81, -1.35, 9.33], [-4.75, -2.69, 11.67], [-3.78, -1.3, 14.0], [-4.57, -2.57, 16.25], [-0.95, -5.38, 7.1], [-0.0, -4.04, 9.33], [-0.95, -5.38, 11.67], [-0.01, -4.04, 13.96], [-1.04, -5.46, 16.43], [-1.9, -2.69, 7.1], [-0.95, -1.35, 9.33], [-1.9, -2.69, 11.67], [-0.93, -1.32, 14.04], [-1.68, -2.65, 16.28], [-2.86, -0.0, 7.1], [-1.9, -6.73, 9.33], [-2.85, -0.0, 11.67], [-1.88, -6.71, 14.04], [-2.84, -8.0, 16.31], [-0.0, -0.0, 7.1], [-4.76, -6.73, 9.33], [0.0, 0.0, 11.67], [-4.76, -6.73, 14.02], [-5.67, -8.02, 16.52], [-0.84, -5.96, 31.3], [-0.85, -2.06, 31.29], [-2.05, -8.03, 30.43], [-4.63, -4.0, 30.3], [-5.01, -2.0, 30.28], [-5.0, -6.0, 30.29], [-4.94, -8.05, 30.21], [-2.07, -4.01, 30.24], [-3.2, -6.14, 29.08], [-3.2, -1.88, 29.09], [-0.29, -5.9, 28.59], [-0.29, -2.12, 28.58], [-4.82, -8.04, 27.53], [-2.16, -4.01, 27.49], [-1.98, -1.99, 27.47], [-1.98, -6.03, 27.47], [-1.81, -8.04, 27.45], [-4.82, -4.01, 27.35], [-3.54, -6.16, 26.17], [-3.55, -1.85, 26.17], [-0.69, -5.89, 25.91], [-0.69, -2.12, 25.91], [-1.99, -8.04, 24.68], [-4.65, -4.01, 24.64], [-4.84, -1.99, 24.62], [-4.84, -6.02, 24.62], [-5.03, -8.04, 24.61], [-1.98, -4.01, 24.57], [-3.28, -6.16, 23.34], [-3.28, -1.86, 23.34], [-0.45, -5.87, 23.1], [-0.44, -2.15, 23.09], [-4.84, -8.04, 21.82], [-2.17, -4.01, 21.8], [-1.99, -1.98, 21.79], [-1.97, -6.04, 21.77], [-1.74, -8.04, 21.88], [-4.85, -4.04, 21.76], [-3.52, -6.28, 20.55], [-3.52, -1.74, 20.53], [-0.68, -5.95, 20.22], [-0.72, -2.07, 20.23], [-2.0, -8.03, 19.26], [-4.57, -4.0, 19.36], [-4.91, -2.02, 18.85], [-4.86, -5.97, 18.74], [-5.08, -8.03, 18.72], [-2.12, -4.03, 19.19], [-2.9, -6.18, 17.76], [-3.12, -1.82, 17.7]], "relaxed_positions_A": [[-3.81, -5.38, 7.1], [-2.86, -4.04, 9.33], [-3.8, -5.38, 11.67], [-2.81, -3.98, 13.9], [-3.72, -5.33, 16.13], [-4.76, -2.69, 7.1], [-3.81, -1.35, 9.33], [-4.75, -2.69, 11.67], [-3.77, -1.3, 13.98], [-4.67, -2.65, 16.27], [-0.95, -5.38, 7.1], [-0.0, -4.04, 9.33], [-0.95, -5.38, 11.67], [0.02, -4.02, 13.94], [-0.79, -5.29, 16.28], [-1.9, -2.69, 7.1], [-0.95, -1.35, 9.33], [-1.9, -2.69, 11.67], [-0.92, -1.32, 14.0], [-1.81, -2.6, 16.25], [-2.86, -0.0, 7.1], [-1.9, -6.73, 9.33], [-2.85, 0.0, 11.67], [-1.87, -6.71, 13.97], [-2.82, -8.03, 16.26], [-0.0, -0.0, 7.1], [-4.76, -6.73, 9.33], [0.0, 0.0, 11.67], [-4.73, -6.72, 13.95], [-5.74, -8.04, 16.52], [-0.96, -5.96, 31.33], [-0.97, -2.06, 31.32], [-2.17, -8.03, 30.46], [-4.75, -4.0, 30.33], [-5.13, -2.0, 30.31], [-5.13, -6.0, 30.32], [-5.06, -8.04, 30.24], [-2.19, -4.01, 30.26], [-3.33, -6.14, 29.11], [-3.32, -1.88, 29.12], [-0.42, -5.9, 28.62], [-0.41, -2.12, 28.61], [-4.94, -8.04, 27.56], [-2.28, -4.01, 27.51], [-2.11, -1.99, 27.5], [-2.1, -6.03, 27.5], [-1.93, -8.04, 27.47], [-4.94, -4.01, 27.38], [-3.66, -6.16, 26.2], [-3.67, -1.85, 26.2], [-0.81, -5.89, 25.94], [-0.81, -2.12, 25.93], [-2.11, -8.04, 24.71], [-4.77, -4.01, 24.67], [-4.96, -1.99, 24.65], [-4.96, -6.02, 24.65], [-5.15, -8.04, 24.63], [-2.1, -4.01, 24.59], [-3.4, -6.16, 23.37], [-3.4, -1.86, 23.37], [-0.56, -5.87, 23.11], [-0.56, -2.15, 23.1], [-4.98, -8.03, 21.86], [-2.3, -4.01, 21.82], [-2.12, -1.98, 21.83], [-2.13, -6.04, 21.81], [-1.86, -8.04, 21.9], [-4.98, -4.03, 21.75], [-3.68, -6.27, 20.63], [-3.68, -1.73, 20.56], [-0.86, -5.93, 20.21], [-0.86, -2.08, 20.22], [-2.18, -8.05, 19.29], [-4.69, -4.0, 19.34], [-5.04, -1.99, 18.85], [-5.08, -5.92, 18.72], [-5.29, -8.02, 18.71], [-2.25, -4.04, 19.19], [-3.28, -6.37, 17.86], [-3.23, -1.91, 17.75]], "largest_force_eV_per_A": 0.078}, "run_times": ["structure search with the learned potential PET-MAD and D3 (80 atoms): 301 s on 16 vCPUs (AMD EPYC).", "r²SCAN+rVV10 relaxation of a slab in our DFT code, 3 runs (30 to 80 atoms): 32 to 300 s each on 16 vCPUs (AMD EPYC).", "r²SCAN+rVV10 single point of a slab in our DFT code, 3 runs (30 to 80 atoms): 12 to 151 s each on 16 vCPUs (AMD EPYC).", "r²SCAN+rVV10 relaxation of a slab in our DFT code, 2 runs (50 to 80 atoms): 224 to 747 s each on 16 vCPUs (AMD EPYC).", "r²SCAN+rVV10 single point of a slab in our DFT code, 2 runs (50 to 80 atoms): 122 to 820 s each on 16 vCPUs (AMD EPYC, Intel Xeon)."]}